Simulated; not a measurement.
{"step": "CHOH* → HCO* + H*", "face": "Mo₅Si₃(110)", "about": "Part of a network of reactions for the thermal atomic layer deposition of Mo5Si3 on itself. The slab was cut from the crystal at rev-vdW-DF2's lattice (a = 9.661, c = 4.905 Å), and is 6.8 Å thick, with its lowest 39% of atoms held and Si outermost. In rev-vdW-DF2 it had the lowest surface energy of 18 endings of 3 low-index faces that aren't polar, each in its smallest cell, at chemical potentials midway between those of the film's equilibria with its two neighbouring solids. In rev-vdW-DF2's tests of this slab with Cl, CO and an adatom, a finer k-mesh than the energies' moved an energy of adsorption by up to 0.01 eV (0.7%), a wider cell (where the site was the same) by 0.010 eV (0.5%), and more held layers by 0.11 eV (5.8%), where the percentages are of those energies' mean size.", "method": "Plane-wave PAW DFT in our DFT code. rev-vdW-DF2 made the structures and vibrations, from starts that learned potentials proposed, and r²SCAN+rVV10, optB88-vdW and RPBE are single points on those structures. optB88-vdW is close kin to rev-vdW-DF2, so their agreement shows little, and RPBE has no dispersion, so it binds large fragments too weakly. A star marks what is adsorbed. Each fragment is alone in its cell on a clean face, where a film that grows is crowded and rough. Energies are electronic, with no zero-point energy unless they say so. The slab is Mo30Si24, with its lowest 21 atoms held, in a cell of 1.01 nm² by 22.5 Å, with a dipole correction. Its k-mesh is 2×2 shifted for structures and 3×3 for energies, which are extrapolated from a Gaussian smearing of 0.2 eV. Each energy had a search for lower electronic states. rev-vdW-DF2's also tested for a magnet, and the other methods have spin only where it found one. Wavenumbers are with the slab held still, so by the reduced mass the stretch of a bond to one of its atoms is too low, by up to about half where that atom is much the lighter. Reactants and products are each at their lowest found, and apart, from runs that aren't among those timed here. Atoms count as bonded within 1.22 times the sum of their covalent radii plus 0.1 Å, and hollows of different stacking aren't told apart.", "search": "The learned potential PET-MAD began 18 scans and 40 guesses with the bonds half made, and refined the lowest, which it also tried at 24 other places. Another learned potential climbed from 32 copies of the lowest tops. DFT tried 4 of the lowest paths, and a lower one may exist. Moves between sites and conformers are taken to be faster than the step. One calculator jumped between all these structures, which is the likely cause of any warning on its trajectory's energy.", "known_errors": ["Against 15 barriers of small molecules on Ru, Rh, Ir and NiAl, derived from measurements (three are those of functionals that match molecular beams, one of them RPBE), the mean absolute error was 0.41 eV (46% of the mean size) in rev-vdW-DF2, 0.50 (55%) in r²SCAN+rVV10, 0.35 (39%) in optB88-vdW and 0.16 (18%) in RPBE. On average rev-vdW-DF2 put the 7 from the gas 0.56 eV (77%) too low, the 5 splittings on the surface 0.29 eV (31%) too low and the 3 recombinations 0.28 eV (22%) too high. In rev-vdW-DF2, 29 differences between them of over 0.2 eV (0.87 on average) were 58% off, and 86% had the right sign. So rev-vdW-DF2 missed our pass mark (0.2 eV and 25%, with differences under 50% off and 85% right in sign). RPBE met it. Trends between faces are barely tested. No measured case had a halogen, a precursor or a large ligand, or was on Mo or a silicide.", "A random 162 steps were searched again on PET-MAD alone, about three times as hard and from another seed. In rev-vdW-DF2 its top was over 0.1 eV lower (about 14% of a typical barrier) in 24, and that much higher in 11. Only 10 of the lower ones were converged saddles that lead to the products, and those were at most 0.5 eV lower.", "As a test of the program alone, VASP made r²SCAN+rVV10 single points on the same structures for 1099 steps of smaller fragments without spin. Its barriers differed from our DFT code's by a mean 0.004 eV (0.6% of their mean size), and by at most 0.03."], "outcome": "The top is a saddle that was converged on DFT's forces, with a negative curvature along its mode. DFT relaxations from its two sides gave the structures before and after it. Those could stop at 0.05 eV/Å, so either may be a shelf and no true minimum.", "top_above_the_reactants_eV": {"rev-vdW-DF2": 0.78, "r²SCAN+rVV10": 0.83, "optB88-vdW": 0.81, "RPBE": 0.85, "range": "0.07 eV, 9% of their mean size (0.05 eV without RPBE)"}, "reaction_energy_eV": {"rev-vdW-DF2": -0.72, "r²SCAN+rVV10": -0.76, "optB88-vdW": -0.76, "RPBE": -0.66, "range": "0.10 eV, 14% of their mean size (0.04 eV without RPBE)", "signs": "agree"}, "rates": {"about": "By transition-state theory, at kT/h over the highest in free energy of the top and the two sides, with no tunnelling, diffusion or count of equivalent paths. Where two fragments meet, a constant is per site, and is to be multiplied by both coverages. The adsorbate's atoms vibrate harmonically on a rigid slab, with imaginary modes and those under 50 cm⁻¹ raised to that, which understates the entropy of what is loosely bound.", "°C": [200, 300, 400], "forward": {"rev-vdW-DF2_zero_point_change_to_the_top_eV": -0.19, "rev-vdW-DF2_prefactor_over_the_top_at_300_°C_per_s": "6.0e+12", "log10_rate_constant_per_s": {"rev-vdW-DF2": [6.4, 7.6, 8.4], "r²SCAN+rVV10": [5.8, 7.1, 8.0], "optB88-vdW": [6.1, 7.3, 8.2], "RPBE": [5.7, 7.0, 7.9], "range": [0.7, 0.6, 0.5], "range_without_RPBE": [0.6, 0.5, 0.4]}}, "backward": {"rev-vdW-DF2_zero_point_change_to_the_top_eV": -0.07, "rev-vdW-DF2_prefactor_over_the_top_at_300_°C_per_s": "7.2e+12", "log10_rate_constant_per_s": {"rev-vdW-DF2": [-2.4, 0.3, 2.2], "r²SCAN+rVV10": [-3.4, -0.5, 1.5], "optB88-vdW": [-3.1, -0.3, 1.7], "RPBE": [-2.5, 0.2, 2.2], "range": [1.0, 0.8, 0.7], "range_without_RPBE": [1.0, 0.8, 0.7]}}}, "in_rev-vdW-DF2": {"apart": {"CHOH*": "C to 2 Mo; O to 1 Si", "HCO*": "C to 2 Mo; O to 1 Si", "H*": "H to 2 Mo"}, "along_the_path": {"before": {"eV_against_the_top_on_the_structures_mesh": -0.77, "parting_O3–H4_Å": 0.99, "bonded": "C to 2 Mo; O to 1 Si"}, "top": {"eV_against_the_top_on_the_structures_mesh": 0.0, "parting_O3–H4_Å": 1.36, "bonded": "C to 2 Mo; O to 1 Si; H to 1 Si"}, "after": {"eV_against_the_top_on_the_structures_mesh": -0.83, "parting_O3–H4_Å": 2.37, "bonded": "C to 2 Mo; O to 1 Si; H to 1 Mo and 1 Si"}}, "at_the_top": {"bonds_to_the_slab_Å": {"C1–Mo(s)": [2.11, 2.11], "O3–Si(s)": [1.8], "H4–Si(s)": [1.85]}, "own_bonds_Å": {"C1–H2": 1.1, "C1–O3": 1.5}, "bader_charge_e": -1.23, "bader_charges_e": {"C1": -0.23, "H2": 0.06, "O3": -1.19, "H4": 0.13}, "work_function_eV": {"clean": 4.92, "with_it": 4.84}, "d_band_centre_of_the_bonded_atoms_when_clean_eV": -0.32, "largest_move_of_a_slab_atom_Å": 0.25, "wavenumbers_cm-1": "1409i 240 296 423 451 563 653 699 794 967 1160 3006", "structure_Å": "C1 0.00 0.00 0.62; H2 0.33 -0.25 1.64; O3 -1.31 0.72 0.73; H4 -2.01 -0.43 0.57; Mo(s) 1.24 0.73 -0.92; Mo(s) -0.60 -1.34 -0.89; Si(s) -1.70 1.57 -0.81; Si(s) -2.98 -1.92 0.04"}}, "run_times": ["a search for a fragment's poses with the learned potential PET-MAD (58 atoms): 138 s on 16 vCPUs (Intel Xeon).", "a search for a step's saddles with the learned potential PET-MAD (58 atoms): 869 s on 16 vCPUs (Intel Xeon).", "rev-vdW-DF2 search for a saddle and its ends in our DFT code, with the learned potential PET-MAD choosing the steps, 2 runs (58 atoms): 335 to 555 s each on 16 vCPUs (AMD EPYC).", "rev-vdW-DF2 relaxation of a slab in our DFT code (54 atoms): 20 s on 16 vCPUs (AMD EPYC).", "rev-vdW-DF2 single point on a slab in our DFT code, with a search for lower electronic states, 3 runs (54 to 58 atoms): 14 to 140 s each on 16 vCPUs (AMD EPYC, Intel Xeon).", "r²SCAN+rVV10 single point on a slab in our DFT code, with a search for lower electronic states, 2 runs (54 to 58 atoms): 105 to 112 s each on 16 vCPUs (AMD EPYC, Intel Xeon).", "optB88-vdW single point on a slab in our DFT code, with a search for lower electronic states, 2 runs (54 to 58 atoms): 19 to 31 s each on 16 vCPUs (AMD EPYC).", "RPBE single point on a slab in our DFT code, with a search for lower electronic states, 2 runs (54 to 58 atoms): 16 to 28 s each on 16 vCPUs (AMD EPYC, Intel Xeon).", "searches for saddles and their ends with a learned potential, and not DFT (58 atoms): 18 s on one shared H100.", "rev-vdW-DF2 force constants of an adsorbate by finite differences in our DFT code (58 atoms): 185 s on 16 vCPUs (AMD EPYC)."]}